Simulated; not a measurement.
{"formula": "Nb2WMn", "space_group": "P4/mmm", "property": "Bader charges", "method": {"name": "r²SCAN, with Bader's analysis of the density", "program": "our DFT code", "known_error": "In our tests on over 100 crystals, our DFT code's and VASP's mean charges of an element differed by 0.01 e in the median, and by about 0.3 e at most, in perchlorates, where our DFT code's match a calculation with all the electrons."}, "notes": ["A Bader charge is not an oxidation state: in a salt it's usually smaller, and in an alloy it also counts how the atoms share the space.", "Our own script averages the atoms' charges, and gives any maximum of the density on a bond between two like atoms of a non-metal or metalloid to those atoms.", "Electrons between the atoms, as in an electride, count as an atom's unless the density has a maximum there.", "The values leave out spin–orbit coupling.", "The remaining notes are on the crystal's structure and ground state.", "r²SCAN can give a metal moments that are too large, or that the real one lacks, and can choose the wrong order."], "caution": "The crystal's structure or ground state is in some doubt; see the notes after the results.", "values": {"mean_charges_e": {"Nb": 0.59, "W": -0.77, "Mn": -0.41}, "mean_basin_volumes_Å3": {"Nb": 15.3, "W": 19.2, "Mn": 15.1}}, "structure": {"cell": {"a": 3.197, "c": 6.359}, "sites": [["Nb", "2g", 0, 0, 0.2505], ["W", "1c", 0.5, 0.5, 0], ["Mn", "1d", 0.5, 0.5, 0.5]], "relaxed_in": "r²SCAN", "starting_structure": "a calculated one from the Alexandria database"}, "ground_state": {"method": "r²SCAN", "program": "our DFT code", "energy_above_hull_meV_per_atom": 73, "magnetic_order": "antiferromagnetic"}, "notes_on_the_results": {"notes": ["The remaining notes are on the crystal's structure and ground state.", "Against the structure on which the magnetic orders were first compared, the lowest one's relaxation strains the crystal by up to 1.4% and shifts atoms by up to 0.06 Å."]}, "run_times": {"this_property": ["Our DFT code, r²SCAN single point with Bader charges (8 atoms, 676 k-points, spin-polarised): 63 s on 4 vCPUs (AMD EPYC)."]}}